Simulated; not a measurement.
{"formula": "Pd5Cu2Au5", "space_group": "C2/m", "property": "optical response and colour of a metal", "method": {"name": "r²SCAN", "program": "dft", "known_error": "In our tests on 21 metals, its reflectance near 633 nm missed the measured one by 4 percentage points in the median, but by 19 to 28 in copper, TiN and AuAl₂, and in an earlier test by 38 in VN."}, "notes": ["The spectrum is that of independent particles, without local fields or spin–orbit coupling. The free electrons' damping isn't calculated, but taken as 0.1 eV. The transitions between bands are smeared by 0.1 eV, and their lifetimes, which would smooth peaks and dips, are left out.", "A reflectance is a flat surface's at normal incidence, and the colour is that of its mirror reflection in daylight. They and ε are means over polarisations. The film is free-standing and has that mean ε, and the sunlight is AM1.5G. The sphere is far smaller than the wavelength, and a value for a range is a mean over photon energy.", "r²SCAN puts the filled d bands of Au too high, so any transitions from them begin too low, in a true metal by some tenths of an eV.", "The lowest plasmon is taken as the first energy at which ε₁ rises through zero with an ε₂ under 2, or under 5 if that zero is sharp."], "values": {"unscreened_plasma_energy_of_free_electrons_eV": 5.74, "least_unscreened_plasma_energy_over_polarisations_eV": 5.25, "polarisation_of_plasmon_and_onset": "in the direction in which the crystal conducts best", "lowest_plasmon_eV": null, "interband_onset_eV": null, "reflectance_percent": {"450 nm": 52, "550 nm": 57, "633 nm": 61, "650 nm": 62}, "permittivity_at_633_nm": {"ε1": -7.7, "ε2": 16}, "interband_ε2": {"0.5 eV": 44, "0.75 eV": 30, "1 eV": 31, "1.25 eV": 26, "1.5 eV": 21, "2 eV": 16, "3 eV": 10, "5 eV": 5.1}, "plasmonic_quality_−ε1/ε2_at_633_nm": 0.47, "colour_CIELAB": {"L*": 81, "a*": 1, "b*": 5, "C*": 5}, "sunlight_absorbed_by_an_opaque_piece_percent": 34, "daylight_through_a_10_nm_film_percent": 29, "width_of_hyperbolic_range_eV": 0.0, "absorption_of_a_small_sphere_in_water_um2_per_um3": {"400 to 700 nm": 20, "700 to 1350 nm": 5.0}, "mean_interband_ε2_from_800_to_2500_nm": 29}, "structure": {"cell": {"a": 12.029, "b": 3.956, "c": 8.776, "beta": 117.46}, "sites": [["Pd", "2a", 0, 0, 0], ["Pd", "4i", 0.0912, 0, 0.7647], ["Pd", "4i", 0.1673, 0, 0.5002], ["Cu", "4i", 0.3344, 0, 0.0012], ["Au", "2d", 0, 0.5, 0.5], ["Au", "4i", 0.2484, 0, 0.2348], ["Au", "4i", 0.4201, 0, 0.7565]], "relaxed_in": "r²SCAN", "starting_structure": "a calculated one from the Alexandria database"}, "ground_state": {"method": "r²SCAN", "program": "dft", "energy_above_hull_meV_per_atom": 17, "magnetic_order": "none"}, "notes_on_the_results": {"notes": ["The free electrons' plasma energy is 5.74 eV (6.0 nearly perpendicular to the bc plane, 5.9 along b and 5.2 at 7° from c). The plasmon is given for light polarised in the direction in which the crystal conducts best. That polarisation's ε₁ first rises through zero at 6.78 eV, but with an ε₂ of 3.8 that is too damped to count as a plasmon. With such a loss a zero counts only if its width is under a fifth of its energy, and this one's width is more than that energy. That polarisation has no plasmon up to 24 eV.", "For light polarised in the direction in which the crystal conducts best, the ε₂ of the transitions between bands is already over 1 at 0.3 eV, the lowest energy that is looked at, so no onset is given.", "At 633 nm, depending on the polarisation, the reflectance runs from 60 to 62%, a contrast of 2 points.", "The absorption of a small sphere of it in water has no strong, clear peak between 0.5 and 5 eV, but rises to 86 μm² per μm³ by 5 eV. The sphere's plasmon needs ε₁ near −3.5 and a small ε₂.", "From 6.21 eV to 6.94 eV, ε₁ is negative for one polarisation and positive for another. But to count as hyperbolic it has to be larger in size than ε₂ in both, and no such range is 0.05 eV wide. Within that stretch it comes nearest at 6.55 eV, where ε is −0.15 + 4.0i at 4° from a and 0.14 + 4.0i nearly perpendicular to the ab plane."]}, "run_times": {"this_property": ["r²SCAN single point with independent-particle optics (12 atoms, 300 k-points, 195 bands, k·p interpolation between the k-points): 99 s on 16 vCPUs (AMD EPYC)."]}}